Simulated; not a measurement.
{"formula": "Sc2Ni3PtSi4", "space_group": "P-4m2", "property": "Bader charges", "method": {"name": "r²SCAN, with Bader's analysis of the density", "program": "our DFT code", "known_error": "In our tests on over 100 crystals, our DFT code's and VASP's mean charges of an element differed by 0.01 e in the median, and by about 0.3 e at most, in perchlorates, where our DFT code's match a calculation with all the electrons."}, "notes": ["Sites are numbered by element in the order of the structure's list, and are given only where an element's atoms differ by 0.05 e or more.", "A Bader charge is not an oxidation state: in a salt it's usually smaller, and in an alloy it also counts how the atoms share the space.", "Our own script averages the atoms' charges, and gives any maximum of the density on a bond between two like atoms of a non-metal or metalloid to those atoms.", "Electrons between the atoms, as in an electride, count as an atom's unless the density has a maximum there.", "The values leave out spin–orbit coupling.", "The remaining notes are on the crystal's structure and ground state.", "r²SCAN can give a metal moments that are too large, or that the real one lacks, and can choose the wrong order."], "caution": "The crystal's structure or ground state is in some doubt; see the notes after the results.", "structure": {"cell": {"a": 3.836, "c": 9.631}, "sites": [["Sc", "2g", 0, 0.5, 0.2601], ["Ni", "1a", 0, 0, 0], ["Ni", "2g", 0, 0.5, 0.6254], ["Pt", "1b", 0.5, 0.5, 0], ["Si", "1c", 0.5, 0.5, 0.5], ["Si", "1d", 0, 0, 0.5], ["Si", "2g", 0, 0.5, 0.8534]], "relaxed_in": "r²SCAN", "starting_structure": "a calculated one from the Alexandria database"}, "values": {"mean_charges_e": {"Sc": 1.63, "Ni": -0.93, "Pt": -1.88, "Si": 0.35}, "charges_of_unlike_sites_e": {"Ni1": -0.22, "Ni2": -1.29, "Si1": 0.28, "Si2": 0.29, "Si3": 0.42}, "mean_basin_volumes_Å3": {"Sc": 10.9, "Ni": 14.7, "Pt": 22.5, "Si": 13.4}}, "ground_state": {"method": "r²SCAN", "program": "our DFT code", "energy_above_hull_meV_per_atom": 5, "magnetic_order": "antiferromagnetic", "kind_of_order_is_decided_in_this_method": false}, "notes_on_the_results": {"notes": ["The remaining notes are on the crystal's structure and ground state.", "The magnetic order is undecided, since the lowest states are too close to rank with confidence."]}, "run_times": {"this_property": ["Our DFT code, r²SCAN single point with Bader charges (20 atoms, 400 k-points, spin-polarised): 70 s on 16 vCPUs (AMD EPYC)."]}}